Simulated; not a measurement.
{"formula": "Ba2PI", "space_group": "R-3m", "property": "relaxed structure and formation energy", "method": {"name": "r²SCAN+rVV10", "program": "dft"}, "notes": ["A learned potential took the relaxation's first steps, and DFT finished it. No distortion of lower symmetry was looked for, except any that an order of spins or orbitals brings, so the crystal may be unstable against one.", "The values with spin–orbit coupling rest on a further run, with no atom moved. All the others leave it out.", "The hull is built from a list of measured and predicted phases of these elements, in the same method. Most of those were relaxed by a learned potential and then loosely by DFT, which in a few left the potential's cell as it was.", "The formation energy is relative to bcc Ba, black P (measured enthalpies usually start from red P or else from white P, which lies higher) and solid I₂.", "Our list of phases has no other structure of this formula, so none was compared.", "The gap in r²SCAN+rVV10 is typically 20 to 30% too narrow, by our tests."], "structure": {"cell": {"a": 4.728, "c": 24.734}, "sites": [["Ba", "6c", 0, 0, 0.2664], ["P", "3a", 0, 0, 0], ["I", "3b", 0, 0, 0.5]], "relaxed_in": "r²SCAN+rVV10", "before_relaxation": {"source": "a calculated one, made by putting other elements into a structure from the Materials Project or the Crystallography Open Database and relaxing it with the learned potential PET-OMat", "space_group": "R-3m", "cell": {"a": 4.773, "c": 25.237}, "sites": [["Ba", "6c", 0, 0, 0.2674], ["P", "3a", 0, 0, 0], ["I", "3b", 0, 0, 0.5]]}}, "values": {"formation_energy_eV_per_atom": -1.711, "energy_above_hull_meV_per_atom": 0, "cohesive_energy_eV_per_atom": 4.07, "band_gap_eV": 1.45, "gap_is_direct": true, "least_direct_gap_eV": 1.45, "density_g_per_cm3": 4.5, "volume_Å3_per_atom": 39.9, "magnetic_order": "none", "formation_energy_with_spin_orbit_eV_per_atom": -1.705, "band_gap_with_spin_orbit_eV": 1.42, "least_direct_gap_with_spin_orbit_eV": 1.42, "dimensions_of_bonding": 3, "is_polar": false, "nearest_neighbours_Å": {"Ba–P": 3.19, "Ba–I": 3.68}, "neighbours": {"Ba": "3 P at 3.19 Å and 3 I at 3.68 Å [BaP₃I₃ octahedron, angles 80 to 96°]", "P": "6 Ba at 3.19 Å", "I": "6 Ba at 3.68 Å"}, "lowest_mixture_of_other_formulas": [{"formula": "Ba3PI3", "space_group": "I4_132", "share_of_atoms": 0.5, "formation_energy_eV_per_atom": -1.848, "structure_is_by_analogy": true}, {"formula": "Ba8P5I", "space_group": "I-4", "share_of_atoms": 0.5, "formation_energy_eV_per_atom": -1.407, "structure_is_by_analogy": true}], "energy_above_that_mixture_meV_per_atom": -84}, "measured": ["Measured: density 4.48 g/cm³ (anti-α-NaFeO2 type)."], "notes_on_the_results": {"notes": ["Through its 3 P and 3 I, Ba shares edges with 12 Ba, and corners with 6 Ba (Ba–P/I–Ba 180°).", "The relaxed crystal is itself among the listed phases, one built by analogy with a form of Ba₂PCl.", "No moments survive from a start with parallel spins.", "The band gap is direct, at the zone-boundary point k = (0, 0.5, 1). Here k is in the reciprocal axes of the conventional cell."], "on_the_method": {"known_error": "On compounds with a large volume per atom in our tests, it missed measured formation enthalpies by 0.06 eV per atom and volumes by 1.7% on average. Its competing phases and elements may have used any of our builds. Put on one zero, their energies agreed within 0.13 meV per atom in nine of ten, but about one magnetic run in fifty ended in another state."}}, "run_times": {"relaxation_and_ground_state": ["r²SCAN+rVV10 single point, 2 runs (4 atoms): 4 s (49 k-points) and 7 s (64 k-points, spin-polarised) on 4 vCPUs (Intel Xeon).", "r²SCAN+rVV10 relaxation, 2 runs (4 atoms): 6 s (256 k-points, 3 steps) and 8 s (64 k-points, 5 steps) on 4 vCPUs.", "r²SCAN+rVV10 single point with band energies, 2 runs (4 atoms, 64 k-points): 3 s (bands at 48 k-points) and 7 s (bands at 6 k-points) on 4 vCPUs.", "r²SCAN+rVV10+SOC single point with band energies (4 atoms, 49 k-points, bands at 8 k-points): 8 s on 4 vCPUs (Intel Xeon).", "Together these used 2.9 vCPU-minutes."]}}